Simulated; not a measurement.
{"formula": "InGa2N3", "space_group": "Cc", "property": "large polarons", "method": {"name": "r²SCAN, by Fröhlich's model and Feynman's solution of it, from the band masses, the Born charges and the vibrations at Γ", "program": "dft", "known_error": "In our tests on six simple semiconductors and halides, the electrons' coupling lay within 20% of the value that follows from measurements in five (listed by Devreese, arXiv:cond-mat/0004497) and was half of it in CuCl (whose measured phonon we took from memory), and holes, edges of d or f bands and compounds of Pb, Bi or Po weren't tested."}, "notes": ["Spin–orbit coupling is left out. Where an edge is made of the levels of In, other than s levels, it can change that carrier's mass severalfold, and the other values change with the mass.", "Masses are in electron masses, at the polar phonons' energy from each band edge, and α is the Fröhlich coupling. The model leaves out short-range forces, which can trap a carrier whatever its α.", "The remaining notes are on the crystal's structure and ground state.", "The gap in r²SCAN is typically 20 to 30% too narrow, by our tests."], "caution": "Some of these results are doubtful; see the notes after them.", "structure": {"cell": {"a": 5.701, "b": 9.916, "c": 5.679, "beta": 109.04}, "sites": [["In", "4a", 0, 0.0869, 0], ["Ga", "4a", 0.0009, 0.4173, 0.9982], ["Ga", "4a", 0.4985, 0.2455, 0.9978], ["N", "4a", 0.359, 0.4033, 0.1035], ["N", "4a", 0.3635, 0.2354, 0.6303], ["N", "4a", 0.3991, 0.0815, 0.1325]], "relaxed_in": "r²SCAN", "starting_structure": "a calculated one from the Alexandria database"}, "values": {"electron_frohlich_coupling": 0.307, "electron_polaron_binding_meV": 25, "electron_polaron_mass_m_e": 0.14, "hole_frohlich_coupling": 1.0, "hole_polaron_binding_meV": 84, "hole_polaron_mass_m_e": 1.2, "mean_longitudinal_polar_phonon_meV": 82}, "ground_state": {"method": "r²SCAN", "program": "dft", "energy_above_hull_meV_per_atom": 37, "magnetic_order": "none"}, "notes_on_the_results": {"notes": ["ε∞ is 6.37 and ε₀ is 11.3, and 1/ε∞ − 1/ε₀, as a mean over directions, is 0.0682. The longitudinal polar modes that screen most lie at about 83 meV.", "Electrons, at Γ: the conductivity mass is 0.13, and α uses ⟨√m⟩² = 0.12. Summed over the polar modes, α is 0.31, and with a mean phonon of 82 meV the length √(ħ/2mω) is 19.5 Å. The polaron is bound by 25.4 meV, and its mass is 0.14.", "Holes, at Γ: the conductivity mass is 1.0, and α uses ⟨√m⟩² = 1.3, over 3 bands. Summed over the polar modes, α is 1.00, and with a mean phonon of 82 meV the length √(ħ/2mω) is 6.0 Å. The polaron is bound by 83.8 meV, and its mass is 1.2. By direction and band, the masses run from about 0.11 to 4.8 or more, so one mass stands for them only roughly. The band is no ellipsoid, and by a rough estimate its warping could change the polaron's mass by a tenth to a fifth.", "Each band within 0.12 eV of an edge is calculated out to 0.4 Å⁻¹ from it, and interpolated smoothly between the calculated directions. The conductivity mass is from the carriers' mean squared speed in those bands, by Boltzmann's weights. Their kT is set to two fifths of the phonons' energy, so that a parabolic band's current would be carried at that energy.", "For the coupling and the range of masses, a band is taken as a parabola in each direction, which understates α and the polaron's mass where it flattens further out. Where it doesn't reach the phonons' energy, the parabola is fitted where it comes nearest to that, and is rough. In the coupling, a split-off band counts by its Boltzmann factor at 300 K, or is left out if it's over 0.04 eV away and flat in some direction. A polaron's mass is the conductivity mass times the factor that Feynman's whole solution gives for the ellipsoid that best fits its band.", "With so narrow a calculated gap, ε∞ and a light band's mass can be far off, and the polarons' values with them.", "The remaining notes are on the crystal's structure and ground state.", "Another structure of this formula, one from the Materials Project in space group Cmc2_1, lies 25 meV per atom below the crystal."]}, "run_times": {"this_property": ["r²SCAN DFPT Γ-point phonons, permittivity and Born charges with their ground state (12 atoms, 160 k-points, 900-point k-mesh for the density and further k-points of its own for the field's response): 3.8 min on 16 vCPUs (AMD EPYC).", "r²SCAN single point with band energies (12 atoms, 4×4×4 k-mesh, bands at 105 k-points): 25 s on 4 vCPUs (AMD EPYC).", "r²SCAN single point with band energies (12 atoms, 4×4×4 k-mesh, bands at 169 k-points): 64 s on 4 vCPUs (Intel Xeon).", "Together these used 66 vCPU-minutes."]}}